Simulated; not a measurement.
{"formula": "Ag4FeF8", "space_group": "C2/m", "property": "lattice thermal conductivity", "of": {"temperature_K": 300}, "method": {"name": "harmonic phonons by finite displacements in r²SCAN+U", "program": "Our DFT code for the forces and phonopy 4.13 for the interpolation, with our own scripts for the force constants and sums", "known_error": "In our tests of r²SCAN, 11 of 136 crystals with a measured structure had an imaginary mode, and in 7 crystals whose lowest mode was at 20i to 73i cm⁻¹, VASP's lay within 9 cm⁻¹ of it."}, "notes": ["The electrons are smeared by 0.15 eV, which weakens any anomaly that comes from the Fermi surface.", "r²SCAN can invent an imaginary mode in a magnetic metal: in our test it gave a stable ferromagnet (hcp Co) a large one, in two programs.", "The k-points can move a metal's low modes far: in our tests a denser mesh raised one by half in one metal, and made a large imaginary one real in another.", "Wavevectors q are in the reciprocal axes of the conventional cell.", "The remaining notes are on the crystal's structure and ground state.", "r²SCAN+U can choose the wrong magnetic order, or give one to a crystal that really has none."], "caution": "The crystal's structure or ground state is in some doubt; see the notes after the results.", "structure": {"cell": {"a": 11.165, "b": 7.094, "c": 6.591, "beta": 124.68}, "sites": [["Ag", "4e", 0.25, 0.25, 0], ["Ag", "4f", 0.25, 0.25, 0.5], ["Fe", "2a", 0, 0, 0], ["F", "4i", 0.2145, 0, 0.2093], ["F", "4i", 0.2551, 0, 0.709], ["F", "8j", 0.0032, 0.1937, 0.7973]], "relaxed_in": "r²SCAN+U (U = 2.5 eV on Fe)", "starting_structure": "a calculated one from the Alexandria database"}, "values": {"conductivity_W_per_m_K": null}, "ground_state": {"method": "r²SCAN+U", "program": "our DFT code", "energy_above_hull_meV_per_atom": 81, "magnetic_order": "ferromagnetic", "kind_of_order_is_decided_in_this_method": false}, "notes_on_the_results": {"notes": ["No conductivity was calculated, since the Boltzmann equation needs every phonon to be real.", "There are imaginary modes at 6 of the 6 wavevectors that were calculated. The lowest calculated mode is 34i cm⁻¹ at q = (0, 0, 1/2). It has 92% of its kinetic energy on Ag. Ag moves furthest. So the crystal, as calculated, would distort at 0 K, unless zero-point motion prevents it. Heat can make such a structure stable, which harmonic phonons can't show.", "The remaining notes are on the crystal's structure and ground state.", "The magnetic order is undecided, since the lowest states are too close to rank with confidence.", "The ground state's Fermi level lies about 0.5 eV below a gap of about 1.3 eV, with 1 hole between them for every 13 atoms.", "The crystal comes out as a metal with its U, which suits insulators: a U favours moments, and an order of charges or orbitals that would open a gap can be missed."]}, "run_times": {"this_property": ["Our DFT code, r²SCAN+U single point, 148 runs (spin-polarised): from 13 s (13 atoms, 192 k-points) to 6.3 min (26 atoms, 240 k-points) on 16 vCPUs, summing to 5.0 h.", "phonopy, phonon spectrum and thermal properties from given force constants (13 atoms): 3 s on 4 vCPUs (AMD EPYC).", "phonopy, phonon density of states from given force constants (13 atoms): 2 s on 4 vCPUs (AMD EPYC).", "Together these used 79 vCPU-hours."]}}